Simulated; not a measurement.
{"formula": "VFePd6", "space_group": "P4/mmm", "property": "electric field gradients and quadrupole couplings", "method": {"name": "r²SCAN", "program": "our DFT code", "known_error": "In our tests on 74 crystals, none a known magnet or with a U, 83 quadrupole couplings lay typically 10% from the measured ones, but small ones can be far off, and in four salts with nearly degenerate d orbitals Fe's Mössbauer splittings were mostly 1.6 to 3 times too large."}, "notes": ["The gradients are for atoms at rest. Vzz is the tensor's principal value of largest size. A coupling is the size of eQVzz/h, for the isotope's tabulated quadrupole moment Q (Stone, IAEA, INDC(NDS)-0833, 2021). A site's number counts its element's sites in the structure's order.", "The gradients are those of the magnetic state, whose order, uneven filling of the orbitals or slight distortion can give a site a gradient or an asymmetry that the structure's symmetry forbids. Where it makes a site's atoms differ, the largest is given. An NQR line leaves out the hyperfine field of that order, which would split it.", "The remaining notes are on the crystal's structure and ground state.", "r²SCAN puts the magnetic metals Cr, Fe and Co too low in energy beside many of their compounds, so one that has been made can seem unstable, most of all where that element is among its competing phases.", "r²SCAN can give a metal moments that are too large, or that the real one lacks, and can choose the wrong order."], "caution": "Some of these results are doubtful; see the notes after them.", "values": {"sites": {"V": {"Vzz_1e21_V_per_m2": -1.63, "asymmetry": 0.0, "Vzz_axis": "along c", "isotope": "51V", "quadrupole_coupling_size_MHz": 2.05, "highest_NQR_line_MHz": 0.44}, "Fe": {"Vzz_1e21_V_per_m2": 0.98, "asymmetry": 0.0}, "Pd1": {"Vzz_1e21_V_per_m2": -7.64, "asymmetry": 0.0, "isotope": "105Pd", "quadrupole_coupling_size_MHz": 122, "highest_NQR_line_MHz": 36.6}, "Pd2": {"Vzz_1e21_V_per_m2": -3.61, "asymmetry": 0.0, "isotope": "105Pd", "quadrupole_coupling_size_MHz": 57.5, "highest_NQR_line_MHz": 17.3}, "Pd3": {"Vzz_1e21_V_per_m2": -5.1, "asymmetry": 0.06, "isotope": "105Pd", "quadrupole_coupling_size_MHz": 81.4, "highest_NQR_line_MHz": 24.4}}}, "structure": {"cell": {"a": 3.857, "c": 7.767}, "sites": [["V", "1a", 0, 0, 0], ["Fe", "1b", 0, 0, 0.5], ["Pd", "1c", 0.5, 0.5, 0], ["Pd", "1d", 0.5, 0.5, 0.5], ["Pd", "4i", 0, 0.5, 0.2495]], "relaxed_in": "r²SCAN", "starting_structure": "a calculated one from the Alexandria database"}, "ground_state": {"method": "r²SCAN", "program": "our DFT code", "energy_above_hull_meV_per_atom": 1, "magnetic_order": "ferromagnetic"}, "notes_on_the_results": {"notes": ["By Löwdin's projections, V's d orbitals hold 3.68 electrons, and dxy + dx²−y² − (dxz + dyz)/2 − dz² is −0.10, with z along the axis of Vzz. These counts move charge from anions to cations, so they compare only between sites with like neighbours, and to about 0.03 electron. A positive imbalance makes Vzz more positive, but uneven p orbitals, which aren't counted, often outweigh it.", "The gradient at Pd1, Pd2 and Pd3 is what is left of large parts that cancel. In our repeats of gradients over 0.3 × 10²¹ V/m² that passed our other checks, our DFT code's and VASP's sizes differed by over a quarter at 3 of 36 sites of Pd and 12 of 55 of Pt.", "At Fe, Pd1, Pd2 and Pd3, a coarser mesh of k-points may change the gradient by up to a quarter, or by 0.04 × 10²¹ V/m² where it is small."]}, "run_times": {"this_property": ["Our DFT code, r²SCAN single point with electric field gradients, 2 runs (8 atoms, spin-polarised): 49 s (1,568 k-points) and 77 s (3,388 k-points) on 16 vCPUs (AMD EPYC).", "Our DFT code, r²SCAN single point (8 atoms, 810 k-points, spin-polarised): 94 s on 4 vCPUs (AMD EPYC).", "Together these used 40 vCPU-minutes."]}}